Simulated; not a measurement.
{"formula": "GdB6O9(OH)3", "space_group": "R3c", "property": "refractive index and optical absorption", "method": {"name": "r²SCAN by independent particles, moved to HSE06's gap, without excitons, local fields, phonons or spin–orbit coupling", "program": "dft", "known_error": "We have no test on magnets, and in our tests on 54 other crystals with direct gaps over 1.2 eV, it missed the refractive index measured below the gap by 3% on average."}, "notes": ["In a magnet one shift for all transitions is crude, and those within an ion's own shell, which colour many such crystals, are missing. r²SCAN misplaces the f levels of Gd, so the transitions from or to them are unreliable.", "The onsets share the error of HSE06's gap. In our tests on 19 crystals other than halides to which it gave over 6 eV, HSE06 missed the measured gap, mostly an edge of absorption, by 0.65 eV on average, and was usually too narrow.", "Coordinates of k are in the reciprocal axes of the conventional cell.", "The remaining notes are on the crystal's structure and ground state.", "The gap in r²SCAN is typically 20 to 30% too narrow, by our tests.", "r²SCAN can choose the wrong magnetic order, or give one to a crystal that really has none."], "caution": "The crystal's structure or ground state is in some doubt; see the notes after the results.", "values": {"refractive_index_at_long_wavelengths": 1.56, "electronic_permittivity": 2.43, "refractive_index_at_589_nm": 1.57, "refractive_index_at_589_nm_by_polarisation": {"across c": 1.56, "along c": 1.58}, "birefringence_at_long_wavelengths": 0.027, "birefringence_at_589_nm": 0.028, "abbe_number": 100, "onset_of_direct_absorption_at_1_per_μm_eV": 7.98, "onset_above_band_gap_eV": 0.03, "onset_of_direct_absorption_at_10_per_μm_eV": 10.18, "direct_absorption_at_589_nm_per_μm": 0, "efficiency_of_an_ideal_solar_cell_0.5_μm_thick_by_direct_absorption_percent": 0.0}, "structure": {"cell": {"a": 8.434, "c": 20.689}, "sites": [["Gd", "6a", 0, 0, -0.0001], ["H", "18b", 0.0837, 0.5347, 0.0531], ["B", "18b", -0.0003, 0.2935, 0.5836], ["B", "18b", 0.0985, 0.4245, 0.8012], ["O", "18b", 0.0659, 0.2418, 0.9261], ["O", "18b", 0.0921, 0.2262, 0.0833], ["O", "18b", 0.0919, 0.3431, 0.1855], ["O", "18b", 0.1397, 0.3356, 0.3006]], "relaxed_in": "r²SCAN", "starting_structure": "a guess, made by putting other elements into another crystal's structure, and relaxing or resizing it with learned potentials"}, "ground_state": {"method": "r²SCAN", "program": "dft", "energy_above_hull_meV_per_atom": 0, "magnetic_order": "ferromagnetic", "kind_of_order_is_decided_in_this_method": false}, "notes_on_the_results": {"notes": ["Every transition is moved up by 2.63 eV, which makes the least direct gap 7.95 eV, as in HSE06. That is also its band gap.", "The transition across r²SCAN's least direct gap, at a point near k = (0.14, 0.14, 0), is weak: its Kane energy 2|p|²/m is 0.03 eV, as a mean over polarisations (0.02 across c and 0.04 along c). That is summed over the 6 transitions within about 0.03 eV of the lowest. The first transition at that point whose mean Kane energy is 1 eV or more lies 2.41 eV higher.", "The polarisations' onsets lie close together: their spread, from where one reaches 1 per μm to where all do, is 0.03 eV.", "Up to 15 eV, the mean ε₂, smoothed by 0.1 eV, has peaks of 0.18 at 8.4 eV and 3.1 at 12.4 eV.", "The remaining notes are on the crystal's structure and ground state.", "The magnetic order is undecided, since the lowest states are too close to rank with confidence."]}, "run_times": {"this_property": ["HSE06 single point with band energies (44 atoms, 16 k-points, bands at 3 k-points, spin-polarised): 2.5 min on 16 vCPUs (Intel Xeon).", "r²SCAN single point with independent-particle optics (44 atoms, 98 k-points, 247 bands, k·p interpolation between the k-points, spin-polarised): 2.4 min on 16 vCPUs (Intel Xeon).", "r²SCAN single point with independent-particle optics (44 atoms, 98 k-points, 1 k-point for the optics, 95 empty bands, spin-polarised): 2.1 min on 16 vCPUs (Intel Xeon).", "Together these used 1.9 vCPU-hours."]}}